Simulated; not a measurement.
{"formula": "Cs2KIrO6", "space_group": "Fm-3m", "property": "refractive index and optical absorption", "method": {"name": "r²SCAN by independent particles, moved to HSE06's gap, without excitons, local fields, phonons or spin–orbit coupling", "program": "dft", "known_error": "In our tests on 54 crystals with direct gaps over 1.2 eV, it missed the refractive index measured below the gap by 3% on average, while Abbe numbers were about a quarter too high, and absorption near the edge was often only half the measured."}, "notes": ["The onsets share the error of HSE06's gap. We have no test on such crystals, and in our tests on nine compounds of Pd, Pt or Ir without moments, none an oxide, fluoride or chloride, HSE06 missed the measured gap by 0.3 eV on average, either way."], "caution": "Some of these results are doubtful; see the notes after them.", "structure": {"cell": {"a": 8.987}, "sites": [["Cs", "8c", 0.25, 0.25, 0.25], ["K", "4a", 0, 0, 0], ["Ir", "4b", 0.5, 0.5, 0.5], ["O", "24e", 0.2953, 0, 0]], "relaxed_in": "r²SCAN", "starting_structure": "a calculated one from the Alexandria database"}, "values": {"refractive_index_at_long_wavelengths": 2.47, "electronic_permittivity": 6.1, "refractive_index_at_589_nm": 3.29, "abbe_number": null, "onset_of_direct_absorption_at_1_per_μm_eV": 1.8, "onset_above_band_gap_eV": 0.26, "onset_of_direct_absorption_at_10_per_μm_eV": 2.09, "direct_absorption_at_589_nm_per_μm": 13, "efficiency_of_an_ideal_solar_cell_0.5_μm_thick_by_direct_absorption_percent": 24.0}, "ground_state": {"method": "r²SCAN", "program": "dft", "energy_above_hull_meV_per_atom": 49, "magnetic_order": "none"}, "notes_on_the_results": {"notes": ["Every transition is moved up by 0.80 eV, which makes the least direct gap 1.56 eV, as in HSE06. That is also its band gap, to within 0.02 eV.", "The transition across r²SCAN's least direct gap, at X, is forbidden or nearly so: its Kane energy 2|p|²/m is under 0.01 eV. No transition at that point up to 3.0 eV higher has a mean Kane energy of 1 eV.", "Up to 9 eV, the mean ε₂, smoothed by 0.1 eV, has peaks of 2.6 at 2.1 eV, 21 at 2.9 eV, 4.7 at 4.3 eV and 5.8 at 7.8 eV.", "Light of 589 nm lies above the direct gap, so the index there is the real part of a complex one, which we haven't tested and which can change fast with the wavelength. The index rises by 1.0960 from 656 to 486 nm, for an Abbe number of 2.1, which doesn't count, since the crystal absorbs at or near those wavelengths.", "Sunlight (AM1.5G) offers 27.6 mA/cm² above the band gap of 1.54 eV, of which a film 500 nm thick on a mirror, with no reflection at its front, absorbs 21.1. With only the radiative loss of a perfect absorber with that gap, a film's efficiency would be 24.0%. That is as uncertain as the absorption near the edge.", "The shift exceeds the gap that it corrects, so the strength of the absorption near the edge is uncertain. If p, d or f levels of Ir form a band edge, spin–orbit coupling mixes them, which can brighten a weak or forbidden transition, though not one that parity forbids.", "Spin–orbit coupling, which is left out, narrows the least direct gap by 0.07 eV, and may move the onsets by as much.", "The remaining notes are on the crystal's structure and ground state.", "Another structure of this formula, one from our own calculations in space group Cm, lies 35 meV per atom below the crystal.", "In our tests on compounds of Rh, Ir, Pd, Pt or Au with oxygen or a halogen, so narrow a gap in r²SCAN was typically 45 to 65% narrower than HSE06's, which may itself be too wide."]}, "run_times": {"this_property": ["HSE06 single point with band energies (10 atoms, 5×5×5 k-mesh, bands at 3 k-points): 11 s on 16 vCPUs (AMD EPYC).", "r²SCAN single point with independent-particle optics (10 atoms, 6×6×6 k-mesh, 82 bands, k·p interpolation between the k-points): 19 s on 4 vCPUs (Intel Xeon).", "r²SCAN single point with independent-particle optics (10 atoms, 6×6×6 k-mesh, 1 k-point for the optics, 20 empty bands): 17 s on 4 vCPUs (Intel Xeon).", "Together these used 5.3 vCPU-minutes."]}}